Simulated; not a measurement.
{"formula": "Mg2Zn2In", "space_group": "Cmmm", "property": "orbital make-up of the electronic states", "method": {"name": "r²SCAN, with Löwdin's projections of the states", "program": "our DFT code", "known_error": "In our tests on 61 crystals, our DFT code and VASP agreed within 0.05 eV on a centre and 1 point on a share nine times in ten, but another choice of orbitals often changes a share by 10 to 60% of itself, and typically moves a centre by 0.1 eV, or by 0.3 for an early metal's d and 0.7 for a metal's p."}, "notes": ["Our DFT code projects the states on free atoms' orbitals, made orthogonal by Löwdin's method, and our own script averages over energy, so counts and shares are approximate.", "A shell's centre is the mean energy of the middle 80% of its filled states, over all its element's atoms, and its marks are the means around their 10% and 90% points. Its count includes its share of the bonds, so a formally empty shell has one too.", "In our tests against measurement (in arXiv:1505.05245 and arXiv:2007.11150), r²SCAN put the d states of Zn and Cd 1.6 to 3.2 eV too high.", "Energies are from the Fermi level, and states are counted down to −17 eV. A shell may have gaps between its marks, so its centre is a mean and needn't be a level. Weight in a distant band can pull a mark far out, and the centre too.", "Densities of states are of both spins, and are converged to about 5%, except beside narrow peaks and in dips. Those at the Fermi level are averaged over about 0.1 eV, so beside a steep edge they take in its tail.", "These states are calculated without spin–orbit coupling, which would split In 5p."], "caution": "Some of these results are doubtful; see the notes after them.", "values": {"filled_shells": {"Zn 3d": {"electrons_per_atom": 10.0, "centre_eV": -7.8, "lower_mark_eV": -8.2, "upper_mark_eV": -7.4}, "In 5s": {"electrons_per_atom": 1.6, "centre_eV": -5.68, "lower_mark_eV": -8.6, "upper_mark_eV": -1.5}, "In 5p": {"electrons_per_atom": 3.2, "centre_eV": -3.09, "lower_mark_eV": -6.8, "upper_mark_eV": -0.7}}, "states_at_the_fermi_level_per_eV_per_atom": 0.32, "mean_states_per_eV_per_atom_in_ranges_from_the_fermi_level": {"−1.5 to 0 eV": 0.31, "−0.3 to 0 eV": 0.34, "0 to 0.3 eV": 0.33, "0 to 1.5 eV": 0.34}, "shares_at_the_fermi_level_percent": {"In 5p": 28, "In 5s": 6, "Zn 3d": 1, "the rest": 65}, "states_at_the_fermi_level_per_eV_per_atom_of_its_element": {"Zn 3d": 0.007, "In 5s": 0.091, "In 5p": 0.46}}, "structure": {"cell": {"a": 4.343, "b": 13.723, "c": 3.2}, "sites": [["Mg", "4i", 0, 0.1217, 0], ["Zn", "4j", 0, 0.2962, 0.5], ["In", "2c", 0.5, 0, 0.5]], "relaxed_in": "r²SCAN", "starting_structure": "a calculated one from the Alexandria database"}, "ground_state": {"method": "r²SCAN", "program": "our DFT code", "energy_above_hull_meV_per_atom": 56, "magnetic_order": "none"}, "notes_on_the_results": {"notes": ["Within 1.5 eV of the Fermi level the density of states, per eV and atom and averaged over about 0.1 eV, is highest (0.35) at +0.95 eV. Within 1.5 eV of the Fermi level it is lowest (0.28) at −0.80 eV.", "The rest of the states lies in shells that aren't named, such as most elements' outer s, or in no orbital, as between the atoms. At the Fermi level it is so large that the named shells are a poor description. Most metals' empty p shells aren't projected on, so their neighbours' counts and shares take in part of that weight."]}, "run_times": {"this_property": ["Our DFT code, r²SCAN single point with density of states (5 atoms, 891 k-points, 5,120-point k-mesh for the density of states): 16 s on 16 vCPUs (AMD EPYC)."]}}